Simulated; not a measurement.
{"formula": "SiC", "space_group": "F-43m", "property": "relaxed structure and ground state", "method": {"name": "revPBE", "program": "dft", "in_general": "The crystal is relaxed with density functional theory in a plane-wave PAW code, using revPBE, a GGA functional, with spin. DFT starts from a learned potential's guess (PET-MAD or PET-OMat) where that lies near the starting structure, and from the starting structure too where the guess goes far. A few collinear magnetic orders are tried wherever a moment survives, and the relaxation keeps the starting symmetry unless such an order lowers it. All this is at 0 K, for perfectly ordered crystals, without zero-point energy, spin–orbit coupling, a Hubbard U or long-range dispersion forces."}, "structure": {"cell": {"a": 4.396}, "sites": [["Si", "4a", 0, 0, 0], ["C", "4c", 0.25, 0.25, 0.25]], "relaxed_in": "revPBE", "starting_structure": "a measured one from the Crystallography Open Database", "before_relaxation": {"space_group": "F-43m", "cell": {"a": 4.358}, "sites": [["Si", "4a", 0, 0, 0], ["C", "4c", 0.25, 0.25, 0.25]]}}, "values": {"volume_Å3_per_atom": 10.62, "density_g_per_cm3": 3.13, "formation_energy_eV_per_atom": -0.171, "band_gap_eV": 1.39, "least_direct_gap_eV": 4.53, "magnetic_order": "none"}, "measured": ["Measured at an unlisted temperature: a = 4.358 Å (Burdick and Owen, Journal of the American Chemical Society, 1918; COD 1011031). Cells that old were often given in kX units, and so may be 0.2% too short. The relaxed volume is 2.6% larger."], "notes_on_the_results": {"notes": ["Relaxed SiC: space group F-43m, 2 atoms in the primitive cell, 10.62 Å³ per atom, 3.13 g/cm³", "Neighbours: Si has 4 C at 1.90 Å [SiC₄ tetrahedron]. C has 4 Si at 1.90 Å. The shortest Si–Si distance is 3.11 Å.", "Formation energy: −0.171 eV per atom, from Si (space group Fd-3m) and graphite (space group P6_3/mmc).", "Magnetism: no moments survive from a start with parallel spins.", "Band gap (revPBE): 1.39 eV, indirect, from Γ to X. The least direct gap is 4.53 eV, at X."]}, "run_times": {"this_calculation": ["revPBE single point, 2 runs (2 atoms): 1 s (432 k-points, spin-polarised) and 1 s (12×12×12 k-mesh) on 4 vCPUs (Intel Xeon).", "revPBE relaxation (2 atoms, 432 k-points, 5 steps): 6 s on 4 vCPUs (Intel Xeon).", "revPBE single point with band energies, 4 runs (2 atoms, 432 k-points): from 1 s (bands at 96 k-points) to 2 s (bands at 4 k-points) on 4 vCPUs (Intel Xeon), summing to 5 s.", "Together these used 52 vCPU-seconds."]}}